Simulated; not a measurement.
{"reaction": "Mo(iPr-amd)3 + H2 → MoH(iPr-amd)2 + HiPr-amd", "what": "Exchange of iPr-amd in tris(N,N'-diisopropylacetamidinato)molybdenum with H2, in the gas", "ligands": {"iPr-amd": "N,N'-diisopropylacetamidinato"}, "about": "Each species is calculated as one uncharged molecule in vacuum, in its lowest form found, whatever its form in a real solid, liquid or vapour. Molecules are chosen to fill series, and some have never been made.", "series": ["Exchange of X in MoX3 with H2, in the gas"], "method": {"program": "The DFT code, in Gaussian basis sets, with all electrons and scalar relativity (X2C).", "structures": "Shapes, conformers and spins were searched with the learned potential OrbMol-v2. The lowest few of each spin were then relaxed in PBE0-D3(BJ), which also gave the harmonic vibrations. That used x2c-TZVPPall on C and H, and the energies' basis on other atoms.", "energies": "Single points on those structures, each with a search for lower electronic states, in x2c-TZVPPall (quadruple zeta from K on) with added diffuse functions, and with no counterpoise correction. Open shells are unrestricted, and so is a singlet where that lowers it. Each species has the spin that is lowest in ωB97M-V, which is the main method. ωB97M(2) is a double hybrid. Its second-order term can fail badly for a partly filled d shell, above all in the first row.", "thermal_terms": "An ideal gas at 1 bar, of rigid rotors with PBE0-D3(BJ)'s unscaled harmonic vibrations. The entropy of modes under about 100 cm⁻¹ is damped by Grimme's formula. Only one conformer counts, so entropies and free energies of floppy molecules are rough. All the methods share these terms, and the spin–orbit shift.", "charges_and_bond_orders": "Intrinsic charges and spin populations come from the DFT code's own form of intrinsic atomic orbitals, and bond orders are Wiberg–Mayer indices in similar orbitals.", "spin_orbit_coupling": "Its shift is that of self-consistent two-component PBE0, in a triple-zeta basis with spin–orbit core potentials on heavy atoms. A light degenerate radical has its first-order lowering instead, and a free F, Cl or Br atom has its hydride's shift plus that lowering (an atom's from the DFT code's built-in PBE atom)."}, "check_against_measurements": "This reaction counts as unchecked, as the check had too few cases like it. On 30 measured exchange enthalpies (nearly all the mean, per ligand, of replacing all of a centre's halides, methyls or hydrides with HF or water), ωB97M-V is off by a mean of 5 kJ/mol (11%), and passes the marks that were set beforehand.", "check_of_the_search": "Of 139 random reactions that were searched again, with 2.5 times the effort and other random starts, 0 of 263 species and 2 of 32 saddles came out over 4 kJ/mol lower. The largest fall in a barrier was 41 kJ/mol (13%). The reaction enthalpies moved by a mean of 0.1 kJ/mol (0.04%). That leaves out 1 whose repeat hadn't ended.", "products_less_reactants": {"enthalpy_at_298_K_kJ_per_mol": {"ωB97M-V": 176.6, "PBE0-D3(BJ)": 154.0, "r²SCAN-D4": 167.1, "ωB97M(2)": 183.2}, "agreement": "The 4 values agree on its sign. They span 29 kJ/mol, or 17% of ωB97M-V's.", "its_parts_kJ_per_mol": {"ωB97M-V electronic energy": 166.9, "spin–orbit shift": 0.0, "PBE0-D3(BJ) zero-point energy": 13.8, "heating to 298 K": -4.0}, "PBE0-D3(BJ)_entropy_at_298_K_J_per_mol_K": 138, "ωB97M-V_Gibbs_energy_at_1_bar_kJ_per_mol": {"298 K": 135, "500 K": 107, "700 K": 80}, "D3(BJ)_dispersion's_part_of_PBE0's_value_kJ_per_mol": 63.7}, "barrier": {"path": "One step, in the reactant's spin, in which one molecule of the co-reactant binds to the centre, and passes a hydrogen to the leaving ligand's donor atom. No other mechanism was searched, and one may be faster. Oxidative addition followed by reductive elimination, a common path on a centre with d electrons to spare, wasn't searched.", "search": "It's the lowest found in 48 tries with the learned potential OrbMol-v2, refined in PBE0-D3(BJ). It was followed downhill to both sides in PBE0-D3(BJ) too.", "check_against_measurements": "This kind of step is unchecked, as the check had no such case. A check on 9 measured activation energies (of β-hydride elimination from alkyls of B, Al and Ga, and of the decay of SiH4, Si2H6 and GeH4) missed its marks, as only 5 gave a saddle in PBE0. With ωB97M-V added for such saddles, 9 of the same cases give one, and ωB97M-V is off by a mean of 10 kJ/mol (6.3%), and most on Si2H6, whose saddle lies under its products. Its changes between like molecules are 83% off, and too few are clear for a verdict.", "notes": ["In enthalpy the saddle lies below the separate products, so parting those takes more than this barrier."], "from_the_separate_reactants_to_the_saddle_without_tunnelling": {"enthalpy_at_298_K_kJ_per_mol": {"ωB97M-V": 102.4, "PBE0-D3(BJ)": 98.4, "r²SCAN-D4": 98.7, "ωB97M(2)": 106.1}, "agreement": "The 4 values agree on its sign. They span 8 kJ/mol, or 8% of ωB97M-V's.", "its_parts_kJ_per_mol": {"ωB97M-V electronic energy": 96.0, "spin–orbit shift": -0.1, "PBE0-D3(BJ) zero-point energy": 14.2, "heating to 298 K": -7.8}, "PBE0-D3(BJ)_entropy_at_298_K_J_per_mol_K": -124, "ωB97M-V_Gibbs_energy_at_1_bar_kJ_per_mol": {"298 K": 139, "500 K": 164, "700 K": 188}, "D3(BJ)_dispersion's_part_of_PBE0's_value_kJ_per_mol": -7.0}, "saddle_in_PBE0-D3(BJ)": {"imaginary_wavenumber_cm⁻¹": 223, "breaking": [{"bond": "H–H", "length_Å": 0.77, "order": 0.84}, {"bond": "Mo–N", "length_Å": 2.878, "order": 0.1}], "forming": [{"bond": "N–H", "length_Å": 2.055, "order": 0.05}, {"bond": "Mo–H", "length_Å": 2.244, "order": 0.07}], "moving_hydrogen's_intrinsic_charge_e": 0.03, "centre's_intrinsic_charge_e": 1.21, "atoms_Å": "Mo 0.000 0.000 0.000; C 0.059 0.924 4.055; C 0.143 -0.462 3.425; C 1.586 -0.932 3.346; N -0.447 -0.480 2.109; C -1.733 -0.664 1.868; C -2.775 -0.920 2.913; N -2.011 -0.560 0.575; C -3.362 -0.617 0.060; C -3.713 -2.019 -0.424; C -3.531 0.411 -1.046; H 0.587 1.649 3.432; H -0.978 1.251 4.145; H 0.510 0.933 5.050; H -0.391 -1.164 4.079; H 2.043 -0.943 4.337; H 1.644 -1.936 2.925; H 2.163 -0.262 2.705; H -3.378 -0.022 3.071; H -2.329 -1.194 3.866; H -3.449 -1.718 2.601; H -4.065 -0.355 0.861; H -3.611 -2.749 0.382; H -4.740 -2.058 -0.795; H -3.045 -2.319 -1.232; H -4.544 0.381 -1.452; H -3.333 1.417 -0.671; H -2.821 0.220 -1.851; C -0.171 -3.558 0.573; C 1.214 -3.140 0.114; C 1.636 -3.931 -1.120; N 1.262 -1.706 -0.104; C 2.383 -0.995 0.016; C 3.756 -1.574 0.150; N 2.126 0.294 0.021; C 3.120 1.337 0.026; C 2.651 2.468 0.926; C 3.380 1.835 -1.391; H -0.922 -3.310 -0.178; H -0.442 -3.045 1.495; H -0.201 -4.636 0.745; H 1.907 -3.396 0.928; H 0.934 -3.771 -1.939; H 1.662 -5.000 -0.895; H 2.625 -3.633 -1.469; H 3.730 -2.650 0.296; H 4.341 -1.366 -0.749; H 4.280 -1.122 0.994; H 4.062 0.945 0.430; H 1.686 2.835 0.573; H 3.364 3.295 0.918; H 2.534 2.124 1.955; H 2.449 2.207 -1.820; H 4.116 2.642 -1.392; H 3.750 1.028 -2.025; C 0.726 4.701 -1.814; C -0.559 3.947 -1.481; C -1.160 4.494 -0.194; N -0.335 2.526 -1.337; C -0.296 1.724 -2.363; C -0.428 2.204 -3.789; N -0.145 0.413 -2.108; C 0.010 -0.524 -3.208; C 1.476 -0.868 -3.454; C -0.827 -1.771 -2.980; H 1.171 4.342 -2.743; H 0.538 5.773 -1.917; H 1.461 4.558 -1.019; H -1.289 4.155 -2.278; H -1.367 5.562 -0.285; H -2.093 3.981 0.047; H -0.471 4.353 0.642; H -0.528 3.283 -3.840; H 0.447 1.920 -4.376; H -1.302 1.761 -4.271; H -0.368 -0.071 -4.127; H 2.051 0.037 -3.657; H 1.903 -1.351 -2.576; H 1.581 -1.543 -4.307; H -0.601 -2.210 -2.009; H -1.890 -1.529 -3.002; H -0.632 -2.519 -3.751; H -0.783 1.660 1.290; H -0.773 2.006 0.603"}}, "rates": {"method": "Transition-state theory for this one path, with no tunnelling or recrossing, for a free precursor molecule in 100 Pa of the co-reactant. It's capped where the step or its reverse would outrun the collisions of hard spheres 5 Å across. Oxidative addition followed by reductive elimination, a common path on a centre with d electrons to spare, wasn't searched. It's the forward rate alone, in the high-pressure limit, so a small molecule at a reactor's pressure can be far slower, and a surface far faster. The rates aren't checked against measurements, and an error of 10 kJ/mol changes one 8-fold at 300 °C. The methods share their entropies, whose error can be tenfold too, and isn't in the spread.", "200 °C": {"log10_of_the_rate_per_s": {"ωB97M-V": -7.7, "PBE0-D3(BJ)": -7.3, "r²SCAN-D4": -7.3, "ωB97M(2)": -8.2}, "spread_across_methods_in_powers_of_ten": 0.9, "in_ωB97M-V": {"set_by": "the saddle", "ΔH_kJ_per_mol": 101, "log10_of_the_prefactor_of_exp(−ΔH/RT)_per_s": 3.4}}, "300 °C": {"log10_of_the_rate_per_s": {"ωB97M-V": -5.7, "PBE0-D3(BJ)": -5.3, "r²SCAN-D4": -5.3, "ωB97M(2)": -6.0}, "spread_across_methods_in_powers_of_ten": 0.7, "in_ωB97M-V": {"set_by": "the saddle", "ΔH_kJ_per_mol": 100, "log10_of_the_prefactor_of_exp(−ΔH/RT)_per_s": 3.5}}, "400 °C": {"log10_of_the_rate_per_s": {"ωB97M-V": -4.2, "PBE0-D3(BJ)": -3.9, "r²SCAN-D4": -3.9, "ωB97M(2)": -4.5}, "spread_across_methods_in_powers_of_ten": 0.6, "in_ωB97M-V": {"set_by": "the saddle", "ΔH_kJ_per_mol": 100, "log10_of_the_prefactor_of_exp(−ΔH/RT)_per_s": 3.6}}}, "species": [{"species": "Mo(iPr-amd)3", "name": "tris(N,N'-diisopropylacetamidinato)molybdenum", "formula": "C24H51MoN6", "spin": "quartet", "⟨S²⟩_in_ωB97M-V": 3.762, "spins_tried": ["doublet", "quartet"], "electronic_energies_of_other_low_spins_over_this_one_kJ_per_mol": {"broken-symmetry doublet (a mixture of spins, with ⟨S²⟩ = 1.75 in ωB97M-V)": {"ωB97M-V": 87.5, "PBE0-D3(BJ)": 85.7, "r²SCAN-D4": 83.6, "ωB97M(2)": 85.9}}, "starts_relaxed": {"by the learned potential": 78, "by DFT, until clearly higher": 3}, "in_PBE0-D3(BJ)": {"bonds_to_the_centre": [{"ligand": "iPr-amd", "count": 2, "binds": "by 2 of its 2 possible donor atoms", "distances_Å": {"Mo–N": [2.158, 2.178]}, "sum_of_those_bonds'_orders": 0.92, "ligand's_intrinsic_charge_e": -0.39}, {"ligand": "iPr-amd", "count": 1, "binds": "by 2 of its 2 possible donor atoms", "distances_Å": {"Mo–N": [2.177, 2.185]}, "sum_of_those_bonds'_orders": 0.89, "ligand's_intrinsic_charge_e": -0.41}], "angles_degrees": {"N–Mo–N": [60, 61, 91, 93, 102, 104, 109, 110, 157, 162, 163]}, "centre's_charge_e": {"intrinsic": 1.2, "Bader": 1.84}, "centre's_intrinsic_spin_population": 2.83, "dipole_moment_D": 0.08, "highest_filled_level_eV": -4.26, "orbital_gap_eV": 4.0, "zero_point_energy_kJ_per_mol": 1927.8, "entropy_at_298_K_J_per_mol_K": 972, "strongest_harmonic_infrared_bands_[cm⁻¹,km/mol]": [[1259, 221], [1462, 237], [1576, 1161], [3053, 180], [3129, 393]], "atoms_Å": "Mo 0.000 0.000 0.000; C -0.780 1.785 3.899; C -0.323 0.421 3.393; C 1.188 0.304 3.470; N -0.751 0.175 2.037; C -1.962 -0.254 1.711; C -3.082 -0.481 2.682; N -2.063 -0.483 0.414; C -3.251 -0.951 -0.252; C -3.022 -2.342 -0.831; C -3.660 0.021 -1.350; H -0.347 2.577 3.284; H -1.866 1.885 3.853; H -0.465 1.945 4.933; H -0.745 -0.346 4.059; H 1.539 0.464 4.491; H 1.516 -0.679 3.131; H 1.653 1.048 2.822; H -3.901 0.214 2.485; H -2.756 -0.339 3.709; H -3.477 -1.493 2.582; H -4.076 -1.015 0.466; H -2.813 -3.067 -0.043; H -3.894 -2.684 -1.392; H -2.163 -2.321 -1.505; H -4.535 -0.348 -1.891; H -3.898 0.999 -0.932; H -2.839 0.145 -2.058; C -0.258 -3.230 1.969; C 0.875 -3.180 0.955; C 0.590 -4.107 -0.219; N 1.089 -1.823 0.516; C 2.276 -1.260 0.356; C 3.593 -1.963 0.504; N 2.176 0.018 0.021; C 3.319 0.848 -0.274; C 3.651 1.765 0.897; C 3.075 1.658 -1.538; H -1.178 -2.857 1.520; H -0.032 -2.609 2.836; H -0.426 -4.255 2.307; H 1.774 -3.551 1.463; H -0.303 -3.774 -0.751; H 0.421 -5.132 0.122; H 1.422 -4.111 -0.924; H 3.475 -2.982 0.862; H 4.104 -2.005 -0.460; H 4.243 -1.425 1.196; H 4.195 0.213 -0.457; H 2.802 2.417 1.114; H 4.516 2.394 0.670; H 3.872 1.188 1.796; H 2.200 2.296 -1.407; H 3.936 2.291 -1.763; H 2.889 1.005 -2.391; C 0.252 3.874 0.370; C -0.877 3.248 -0.438; C -2.165 3.227 0.372; N -0.519 1.914 -0.846; C -0.334 1.529 -2.096; C -0.457 2.449 -3.273; N -0.009 0.246 -2.167; C 0.334 -0.428 -3.397; C 1.214 -1.625 -3.083; C -0.902 -0.864 -4.175; H 1.159 3.971 -0.228; H -0.027 4.865 0.737; H 0.482 3.241 1.230; H -1.045 3.872 -1.324; H -2.419 4.229 0.728; H -2.994 2.852 -0.228; H -2.047 2.570 1.235; H -1.482 2.814 -3.364; H 0.191 3.319 -3.148; H -0.190 1.953 -4.201; H 0.919 0.247 -4.038; H 2.113 -1.314 -2.550; H 0.677 -2.326 -2.443; H 1.506 -2.143 -3.999; H -1.489 -1.569 -3.582; H -1.545 -0.014 -4.411; H -0.623 -1.354 -5.111"}}, {"species": "H2", "name": "hydrogen", "formula": "H2", "smiles": "[H][H]", "spin": "singlet"}, {"species": "MoH(iPr-amd)2", "name": "bis(N,N'-diisopropylacetamidinato)hydridomolybdenum", "formula": "C16H35MoN4", "spin": "quartet", "⟨S²⟩_in_ωB97M-V": 3.767, "spins_tried": ["doublet", "quartet"], "electronic_energies_of_other_low_spins_over_this_one_kJ_per_mol": {"doublet": {"ωB97M-V": 54.7, "PBE0-D3(BJ)": 64.6, "r²SCAN-D4": 58.9, "ωB97M(2)": 40.7}}, "starts_relaxed": {"by the learned potential": 146, "by DFT, until clearly higher": 5}, "in_PBE0-D3(BJ)": {"bonds_to_the_centre": [{"ligand": "H", "count": 1, "distances_Å": {"Mo–H": 1.683}, "bond_order": 0.93, "relaxed_force_constant_N_per_m": 206, "ligand's_intrinsic_charge_e": -0.18}, {"ligand": "iPr-amd", "count": 2, "binds": "by 2 of its 2 possible donor atoms", "distances_Å": {"Mo–N": [2.17, 2.173]}, "sum_of_those_bonds'_orders": 0.91, "ligand's_intrinsic_charge_e": -0.39}], "angles_degrees": {"H–Mo–N": [93, 95, 96], "N–Mo–N": [61, 118, 119, 169, 174]}, "centre's_charge_e": {"intrinsic": 0.97, "Bader": 1.57}, "centre's_intrinsic_spin_population": 2.98, "dipole_moment_D": 1.28, "highest_filled_level_eV": -4.39, "orbital_gap_eV": 3.67, "zero_point_energy_kJ_per_mol": 1298.5, "entropy_at_298_K_J_per_mol_K": 774, "strongest_harmonic_infrared_bands_[cm⁻¹,km/mol]": [[1257, 162], [1460, 192], [1537, 163], [1564, 940], [3130, 242]], "atoms_Å": "Mo 0.000 0.000 0.000; H -1.556 -0.441 -0.466; C -0.707 2.189 3.251; C -1.436 2.420 1.938; C -2.835 1.818 1.960; N -0.666 1.888 0.839; C -0.542 2.529 -0.315; C -1.071 3.914 -0.541; N 0.063 1.789 -1.231; C 0.310 2.224 -2.585; C 1.643 1.676 -3.065; C -0.832 1.814 -3.507; H -1.267 2.611 4.088; H -0.578 1.122 3.435; H 0.283 2.648 3.227; H -1.539 3.504 1.816; H -3.372 2.053 1.039; H -2.777 0.731 2.031; H -3.415 2.194 2.806; H -0.606 4.621 0.149; H -0.896 4.258 -1.556; H -2.146 3.937 -0.355; H 0.393 3.317 -2.610; H 1.858 2.007 -4.083; H 1.634 0.587 -3.058; H 2.453 2.010 -2.413; H -0.978 0.734 -3.466; H -1.767 2.283 -3.194; H -0.630 2.102 -4.541; C 1.158 -1.398 3.633; C 0.147 -2.081 2.721; C -1.283 -1.817 3.166; N 0.325 -1.660 1.353; C 0.856 -2.432 0.416; C 1.350 -3.826 0.670; N 0.889 -1.829 -0.763; C 1.281 -2.496 -1.982; C 0.324 -2.125 -3.103; C 2.727 -2.179 -2.345; H 1.010 -1.686 4.677; H 2.178 -1.662 3.344; H 1.063 -0.313 3.560; H 0.309 -3.162 2.793; H -1.439 -2.147 4.195; H -1.511 -0.753 3.110; H -1.987 -2.340 2.518; H 0.514 -4.527 0.726; H 1.885 -3.875 1.618; H 2.022 -4.160 -0.116; H 1.199 -3.581 -1.847; H -0.701 -2.378 -2.829; H 0.584 -2.651 -4.025; H 0.358 -1.054 -3.301; H 2.863 -1.103 -2.459; H 3.015 -2.664 -3.281; H 3.406 -2.516 -1.559"}}, {"species": "HiPr-amd", "name": "N,N'-diisopropylacetamidine", "formula": "C8H18N2", "smiles": "CC(=NC(C)C)NC(C)C", "spin": "singlet"}], "run_times": ["search over shapes, conformers and spins, with the learned potential OrbMol-v2, 4 runs (2 to 82 atoms): 10 to 2,706 s each on 4 vCPUs (AMD EPYC).", "PBE0-D3(BJ) relaxations and vibrations, in the DFT code (82 atoms): 526 s on one H200.", "single points in four functionals, with PBE0's charges and bond orders, in the DFT code, 3 runs (82 to 84 atoms): 82 to 204 s each on one H200.", "PBE0-D3(BJ) relaxations and vibrations, in the DFT code (2 atoms): 3 s on 4 vCPUs (AMD EPYC).", "single points in four functionals, with PBE0's charges and bond orders, in the DFT code (2 atoms): 10 s on 4 vCPUs (AMD EPYC).", "PBE0-D3(BJ) relaxations and vibrations, in the DFT code (56 atoms): 6,065 s on 32 vCPUs (AMD EPYC).", "single points in four functionals, with PBE0's charges and bond orders, in the DFT code, 2 runs (56 atoms): 751 to 873 s each on 32 vCPUs (AMD EPYC).", "PBE0-D3(BJ) relaxations and vibrations, in the DFT code (28 atoms): 95 s on 16 vCPUs (AMD EPYC).", "single points in four functionals, with PBE0's charges and bond orders, in the DFT code (28 atoms): 60 s on 16 vCPUs (AMD EPYC).", "PBE0 single points without and with spin–orbit coupling, in the DFT code, 2 runs (82 to 84 atoms): 524 to 628 s each on 32 vCPUs (AMD EPYC, Intel Xeon).", "PBE0 single points without and with spin–orbit coupling, in the DFT code (2 atoms): 3 s on 4 vCPUs (AMD EPYC).", "PBE0 single points without and with spin–orbit coupling, in the DFT code (56 atoms): 632 s on 16 vCPUs (AMD EPYC).", "PBE0 single points without and with spin–orbit coupling, in the DFT code (28 atoms): 14 s on 8 vCPUs (AMD EPYC).", "search for the saddle point, with the learned potential OrbMol-v2 (84 atoms): 10,741 s on 4 vCPUs (AMD EPYC).", "PBE0-D3(BJ) saddle search and vibrations, in the DFT code (84 atoms): 542 s on one H200."]}